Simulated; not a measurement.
{"formula": "CsNa2Bi", "space_group": "Pmmn", "property": "Bader charges", "method": {"name": "r²SCAN+rVV10, with Bader's analysis of the density", "program": "our DFT code", "known_error": "In our tests on over 100 crystals, our DFT code's and VASP's mean charges of an element differed by 0.01 e in the median, and by about 0.3 e at most, in perchlorates, where our DFT code's match a calculation with all the electrons."}, "notes": ["A Bader charge is not an oxidation state: in a salt it's usually smaller, and in an alloy it also counts how the atoms share the space.", "Our own script averages the atoms' charges, and gives any maximum of the density on a bond between two like atoms of a non-metal or metalloid to those atoms.", "The values leave out spin–orbit coupling.", "The remaining notes are on the crystal's structure and ground state.", "The ground state's two gaps alone don't show whether spin–orbit coupling has inverted the bands.", "Without spin–orbit coupling, the gap in r²SCAN+rVV10 of a compound of Pb, Bi or Po can be far wider than the real one, as it is in PbTe and Bi₂Te₃.", "With spin–orbit coupling a gap in r²SCAN+rVV10 is usually too narrow, unless the bands are inverted, so it needn't be nearer the real one than the gap without."], "structure": {"origin_choice": 2, "cell": {"a": 5.469, "b": 7.731, "c": 7.537}, "sites": [["Cs", "2a", 0.25, 0.25, 0.0962], ["Na", "4e", 0.25, 0.0384, 0.61], ["Bi", "2b", 0.25, 0.75, 0.3033]], "relaxed_in": "r²SCAN+rVV10", "starting_structure": "a calculated one from the Alexandria database"}, "values": {"mean_charges_e": {"Cs": 0.63, "Na": 0.75, "Bi": -2.13}, "mean_basin_volumes_Å3": {"Cs": 49.4, "Na": 13.5, "Bi": 83.1}}, "ground_state": {"method": "r²SCAN+rVV10", "program": "our DFT code", "energy_above_hull_meV_per_atom": 3, "magnetic_order": "none"}, "run_times": {"this_property": ["Our DFT code, r²SCAN+rVV10 single point with Bader charges (8 atoms, 128 k-points): 26 s on 4 vCPUs (Intel Xeon)."]}}